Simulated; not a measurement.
{"formula": "Sm2CoGa8", "space_group": "P4/mmm", "property": "relaxed structure and formation energy", "method": {"name": "r²SCAN", "program": "our DFT code", "known_error": "On compounds of trivalent lanthanides with 4f in the core in our tests, it missed measured volumes by 1.5% and five formation enthalpies by 0.1 eV per atom on average. Its competing phases and elements may have used one too. Put on one zero, their energies agreed within 0.13 meV per atom in nine of ten, but about one magnetic run in fifty ended in another state."}, "notes": ["A learned potential took the relaxation's first steps, and DFT finished it. No distortion of lower symmetry was looked for, except any that an order of spins or orbitals brings, so the crystal may be unstable against one.", "The hull is built from a list of measured and predicted phases of these elements, in the same method. Most of those were relaxed by a learned potential and then loosely by DFT, which in a few left the potential's cell as it was.", "The states at the Fermi level are averaged over about 0.1 eV.", "A label such as Ga1 counts that element's sites, in the structure's order.", "Our list of phases has no other structure of this formula, so none was compared.", "Sm is calculated as trivalent, with its 4f electrons held in the core, so their moment and levels are left out. Its PAW file is pslibrary's, regenerated with an added f projector that was set by agreement with VASP.", "Holding 4f in the core leaves false steps in formation energy from one lanthanide to the next. The energy above the hull mostly cancels these steps. r²SCAN puts the magnetic metals Cr, Fe and Co too low in energy beside many of their compounds, so one that has been made can seem unstable, most of all where that element is among its competing phases. In our tests, the formation energies of CoSb, Co₂P, Zr₂Co, HfCo₂, FeGe, FeSi and Cr₃Si lay about 0.1 to 0.2 eV per atom above measured ones, but those of Pt's alloys with Cr or Fe (CrPt₃, FePt, FePt₃ and Fe₃Pt) lay about as far below. A frozen 4f shell overstates the lanthanides' contraction. In our r²SCAN tests against measured cells, insulators' volumes were typically 2% too large with Pr or Nd and 1 to 2% too small with Dy to Tm, against 0.5% too large with Y, La or Lu."], "values": {"formation_energy_eV_per_atom": -0.483, "energy_above_hull_meV_per_atom": 42, "band_gap_eV": 0.0, "states_at_fermi_level_per_eV_per_atom": 0.35, "unenhanced_sommerfeld_coefficient_mJ_per_K2_per_mol_of_atoms": 0.83, "density_g_per_cm3": 7.58, "volume_Å3_per_atom": 18.28, "magnetic_order_without_4f_moments": "none", "dimensions_of_bonding": 3, "is_polar": false, "nearest_neighbours_Å": {"Co–Ga": 2.47, "Ga–Ga": 2.53, "Sm–Ga": 3.0}, "neighbours": {"Sm": "12 Ga (4 at 3.00, 4 at 3.01 and 4 at 3.04 Å)", "Co": "8 Ga at 2.47 Å [cube]", "Ga1": "8 Ga (4 at 3.00 and 4 at 3.07 Å) and 4 Sm at 3.04 Å [cuboctahedron]", "Ga2": "8 Ga (4 at 2.99 and 4 at 3.07 Å) and 4 Sm at 3.00 Å [cuboctahedron]", "Ga3": "2 Co at 2.47 Å, 7 Ga (1 at 2.53, 2 at 2.99 and 4 at 3.00 Å) and 2 Sm at 3.01 Å"}, "shortest_distances_of_other_pairs_Å": {"Sm–Co": 3.4}, "lowest_mixture_of_other_formulas": [{"formula": "Sm2Ga5", "space_group": "C2/m", "share_of_atoms": 0.636, "formation_energy_eV_per_atom": -0.718, "structure_is_by_analogy": true}, {"formula": "CoGa3", "space_group": "P4_2/mnm", "share_of_atoms": 0.364, "formation_energy_eV_per_atom": -0.187, "structure_is_from": "the Materials Project"}], "energy_above_that_mixture_meV_per_atom": 42}, "structure": {"cell": {"a": 4.244, "c": 11.161}, "sites": [["Sm", "2g", 0, 0, 0.3044], ["Co", "1a", 0, 0, 0], ["Ga", "2e", 0, 0.5, 0.5], ["Ga", "2h", 0.5, 0.5, 0.3017], ["Ga", "4i", 0, 0.5, 0.1133]], "relaxed_in": "r²SCAN", "before_relaxation": {"source": "a calculated one from the Materials Project", "space_group": "P4/mmm", "cell": {"a": 4.299, "c": 11.254}, "sites": [["Sm", "2g", 0, 0, 0.3038], ["Co", "1a", 0, 0, 0], ["Ga", "2e", 0, 0.5, 0.5], ["Ga", "2h", 0.5, 0.5, 0.2995], ["Ga", "4i", 0, 0.5, 0.114]]}}, "notes_on_the_results": {"notes": ["The formation energy is relative to rhombohedral Sm, ferromagnetic fcc Co (lower in r²SCAN than its usual form) and α-Ga.", "The relaxed crystal is itself among the listed phases, one from the Materials Project, and the Materials Project or the COD lists a sample in its space group.", "No lower state came from starting with parallel or opposed spins. The first, coarse run had moments, which died in the relaxation."]}, "run_times": {"relaxation_and_ground_state": ["The learned potential PET-OMat, first guess at the structure, which DFT may not use (11 atoms): 7 s on 4 vCPUs (Intel Xeon).", "Our DFT code, r²SCAN single point, 7 runs (11 atoms): from 13 s (196 k-points, light settings) to 21 s (196 k-points, spin-polarised, light settings) on 4 vCPUs (AMD EPYC), summing to 2.0 min.", "Our DFT code, r²SCAN single point, 3 runs (22 atoms, spin-polarised, light settings): from 14 s (100 k-points) to 28 s (128 k-points) on 16 vCPUs (AMD EPYC), summing to 58 s.", "Our DFT code, r²SCAN relaxation, 2 runs (11 atoms, 196 k-points, spin-polarised, 5 steps): 20 to 22 s each on 16 vCPUs (AMD EPYC).", "Our DFT code, r²SCAN single point with band energies (11 atoms, 256 k-points, bands at 121 k-points): 9 s on 16 vCPUs (AMD EPYC).", "Together these used 37 vCPU-minutes."]}}